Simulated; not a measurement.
{"formula": "CrFeGe", "space_group": "P-3m1", "property": "magnetic ground state among collinear orders", "method": {"name": "r²SCAN", "program": "dft", "known_error": "On metals of V to Ni other than oxides and halides in our tests, it told rightly whether a magnet has a net moment or is an antiferromagnet in 82 of 96, made strong magnets' net moments 14% too large on average, and gave moments to 13 of 22 that have no magnetic order. Its competing phases and elements may have used any of our builds. Put on one zero, their energies agreed within 0.13 meV per atom in nine of ten, but about one magnetic run in fifty ended in another state."}, "notes": ["The moments are spins alone, and a site's is that within a sphere whose radius is about 0.4 of its atom's shortest bond.", "A label such as Cr1 counts that element's sites, in the structure's order.", "Moments that are too large can reverse the polarisation's sign, as they do in iron.", "r²SCAN puts the magnetic metals Cr, Fe and Co too low in energy beside many of their compounds, so one that has been made can seem unstable, most of all where that element is among its competing phases.", "In our tests r²SCAN made most magnetic metals' net moments too large, a few by over half. A weak moment can be several times too large, and even a large one may not be real.", "r²SCAN's large moments on Cr made several metals' volumes over 5% too large in our tests."], "caution": "Some of these results are doubtful; see the notes after them.", "structure": {"cell": {"a": 4.147, "c": 5.168}, "sites": [["Cr", "1a", 0, 0, 0], ["Cr", "1b", 0, 0, 0.5], ["Fe", "2d", "1/3", "2/3", 0.21], ["Ge", "2d", "1/3", "2/3", 0.7394]], "relaxed_in": "r²SCAN", "starting_structure": "a calculated one from the Alexandria database"}, "values": {"magnetic_order": "ferrimagnetic", "kind_of_order_is_decided_in_this_method": true, "net_moment_μB_per_formula_unit": 1.02, "magnetisation_T": 0.31, "site_moments_μB": {"Cr1": 2.5, "Cr2": -3.22, "Fe": 1.5}, "spin_polarisation_at_fermi_level_percent": -6, "list_of_orders": [{"order": "the ground state's order (spins opposed in all of the Cr1–Cr2 pairs at 2.58 Å and none of the Cr1–Fe pairs at 2.63 Å)", "energy_meV_per_magnetic_atom": -191}, {"order": "Cr opposed to Fe (spins opposed in none of the Cr1–Cr2 pairs at 2.58 Å and all of the Cr1–Fe pairs at 2.63 Å)", "energy_meV_per_magnetic_atom": -0.1}, {"order": "parallel spins (1.8 to 2.5 μB on Cr and 2.2 μB on Fe)", "energy_meV_per_magnetic_atom": 0}]}, "ground_state": {"method": "r²SCAN", "program": "dft", "energy_above_hull_meV_per_atom": 62}, "notes_on_the_results": {"notes": ["By their coarse meshes of k-points, the list's energies can be several meV off.", "The polarisation is averaged over about 0.1 eV, and is negative since it favours the minority spin.", "Spins are opposed in all of the Cr1–Cr2 pairs at 2.58 Å and in none of the Cr1–Fe pairs at 2.63 Å.", "This is the lowest state found from 25 collinear starts. The list's distances and energies, per Cr or Fe atom, are from rougher runs with fewer k-points, on one structure close to the final one. With the two compared states relaxed and with the full k-points, this state lies 178 meV per Cr or Fe atom below parallel spins. The list leaves out further states, from +19.0 up."]}}